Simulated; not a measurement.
{"formula": "C2H4N8O2Zn", "space_group": "C2/c", "property": "spin–orbit splittings at the band edges", "method": {"name": "r²SCAN with spin–orbit coupling", "program": "dft", "known_error": "In our tests on 11 semiconductors with no atom heavier than tellurium, r²SCAN's split-off energies were typically 5% under the measured ones (in Carrier and Wei, arXiv:cond-mat/0403409), while its gaps are usually too narrow, and its spin splittings have had only one test against measurement (Sakano et al., arXiv:1205.3005)."}, "notes": ["The bands, and so the gap, were made self-consistent with spin–orbit coupling, with no atom moved.", "The crystal has an inversion, which with time reversal keeps every level twofold, so no band's spins are split.", "Coordinates of k are in the reciprocal axes of the conventional cell.", "The remaining notes are on the crystal's structure and ground state.", "The gap in r²SCAN+rVV10 is typically 20 to 30% too narrow, by our tests."], "values": {"r²SCAN_gap_without_the_coupling_eV": 4.69, "r²SCAN_gap_with_the_coupling_eV": 4.69, "valence_top_at": "near k = (0.46, 0.21, 0.04)", "conduction_bottom_at": "near k = (0.04, 0.5, −0.02)", "valence_spin_splitting_meV": 0, "valence_spin_splitting_coefficient_α_eV_Å": 0, "conduction_spin_splitting_meV": 0, "conduction_spin_splitting_coefficient_α_eV_Å": 0}, "structure": {"cell": {"a": 10.687, "b": 10.424, "c": 7.486, "beta": 127.69}, "sites": [["Zn", "4e", 0, 0.2138, 0.25], ["C", "8f", 0.0835, 0.4943, 0.3418], ["O", "8f", 0.005, 0.2211, 0.5284], ["N", "8f", 0.1638, 0.3842, 0.4025], ["N", "8f", 0.1755, 0.4093, 0.9759], ["N", "8f", 0.1834, 0.038, 0.8757], ["N", "8f", 0.1906, 0.0848, 0.42], ["H", "8f", 0.0458, 0.1504, 0.6367], ["H", "8f", 0.0771, 0.2686, 0.9779]], "relaxed_in": "r²SCAN+rVV10", "starting_structure": "a measured one from the Crystallography Open Database"}, "ground_state": {"method": "r²SCAN+rVV10", "program": "dft", "energy_above_hull_meV_per_atom": 230, "magnetic_order": "none"}, "notes_on_the_results": {"notes": ["Without the coupling, neither edge is a threefold level that lies clear of the other bands, so no split-off energy is given."]}, "run_times": {"this_property": ["r²SCAN single point (34 atoms, 3×3×3 k-mesh): 11 s on 4 vCPUs (AMD EPYC).", "r²SCAN single point (34 atoms, 5×5×5 k-mesh): 14 s on 16 vCPUs (AMD EPYC).", "r²SCAN single point with band energies, 2 runs (34 atoms, 3×3×3 k-mesh): 13 s (bands at 75 k-points) and 13 s (bands at 33 k-points) on 16 vCPUs (AMD EPYC).", "r²SCAN+SOC single point with band energies (34 atoms, 3×3×3 k-mesh, with a search for the band edges over many further k-points): 16 s on 16 vCPUs (AMD EPYC).", "Together these used 16 vCPU-minutes."]}}